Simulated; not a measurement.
{"formula": "Ca2Ti3O8", "space_group": "C2/m", "property": "point defect", "of": {"defect": "Er on Ca's site"}, "method": {"name": "r²SCAN supercell at one k-point, searched from several starting structures in PBEsol, corrected for its size, and set against HSE06's band edges, with the 4f electrons of Er held in the core, as many as Er³⁺ has", "program": "VASP 6.6.1, with our DFT code for the band edges and the permittivity, and pydefect 0.10.1 for the correction", "known_error": "This sort of defect wasn't checked systematically, but donors' levels deeper than 0.1 eV were 0.4 eV from measured ones on average, and anion vacancies' 0.6 eV; any level at which the 4f shell of Er gains or loses an electron is missing, and so is any charge that needs one; formation energies were 0.5 eV off for Schottky and Frenkel pairs, nearly all in halides, and a like calculation of neutral oxygen vacancies was 0.8 eV off."}, "notes": ["Charges from +1 to −1 were calculated, in a supercell of 78 atoms whose images lie 10.1 Å apart. There, at one mean-value k-point, away from Γ, VASP relaxed ten defect structures with PBEsol, and then, with r²SCAN, the best at each charge that the defect held. A relaxation stops, often at its first step in the second functional, once it is predicted to gain under 4 meV more in the first or 8 meV in the second, and that gain is counted. One that runs out of steps may have up to 50 meV left. The size correction (after Kumagai and Oba) uses a static permittivity of 11 to 65 by axis.", "Only the nearest neighbours are listed, so longer bonds may be left out. In such a compound of Ti, HSE06's gap may be too wide as well as too narrow, and the levels' depths err with it. The edges' error also passes into the formation energies of charged states, and of those with a shallow or localised carrier.", "The remaining notes are on the crystal's structure and ground state.", "In a wide-gap oxide of Ti, V, Nb, Ta, Mo or W, the gap in r²SCAN is typically 0 to 15% below the measured edge of absorption, by our tests."], "caution": "Some of these results are doubtful; see the notes after them.", "structure": {"cell": {"a": 11.134, "b": 6.07, "c": 5.05, "beta": 110.51}, "sites": [["Ca", "4i", 0.2747, 0, 0.8382], ["Ti", "2a", 0, 0, 0], ["Ti", "4h", 0, 0.2662, 0.5], ["O", "4i", 0.0994, 0, 0.4054], ["O", "4i", 0.3965, 0, 0.548], ["O", "8j", 0.1037, 0.2201, 0.8933]], "relaxed_in": "r²SCAN", "starting_structure": "a calculated one from the Materials Project"}, "values": {"host_band_gap_eV": 4.42, "stable_charges": [1], "further_charges_may_be_stable": true, "transition_levels": [], "formation_energy_with_fermi_level_at_valence_band_top_eV": {"+1": -3.97}, "formation_energy_with_fermi_level_in_mid_gap_eV": -1.76, "growth_for_these_energies": {"favours_the_defect": "most", "chemical_potentials_from_elements_at_0_K_eV": {"Er": -3.99, "Ca": -2.98}, "in_equilibrium_with": ["the phases into which the crystal would decompose, in its place", "solid CaTi₂O₅ (structure by analogy)", "solid CaTiO₃ from the Materials Project", "solid Ti₄O₇ from the Materials Project", "solid Er₃Ti₄O₁₂ (structure by analogy)"]}}, "ground_state": {"method": "r²SCAN", "program": "our DFT code", "energy_above_hull_meV_per_atom": 9, "magnetic_order": "none"}, "notes_on_the_results": {"notes": ["Aligned by the mean electrostatic potential, HSE06's valence-band top lies 0.67 eV below r²SCAN's, and its conduction-band bottom 0.53 eV above r²SCAN's, whose gap is 3.22 eV with the supercell's settings. Unless it is said below, a deep level stays put while those edges move, so its depth changes by that edge's shift.", "It isn't known whether the defect can turn negative.", "At a charge of +1, it has 6 O at 2.21 to 2.31 Å, where Ca had 6 O at 2.30 to 2.42 Å. At a charge of 0 the defect has the localised electron. It is shared by two Ti, which close from 2.85 to 2.72 Å and hold 58% and 26% of its orbital.", "These energies put the crystal 9 meV per atom above its competing phases of other formulas, which is within the functional's error, so it is taken as level with them, which narrows the chemical potentials' range or fixes them.", "The following capture's numbers are only for information, and aren't settled, since the energy of one of its two charges isn't. At a charge of 0 the defect can capture a hole from the valence-band top, which frees 3.81 eV. The atoms then move, by 1.2 amu^½ Å in mass-weighted distance, and give 0.88 eV to phonons, so the emission peaks at 2.94 eV. Of that relaxation, 0.36 eV is the correction for the cell's size, mostly for the ions' polarisation beyond it. The motion and its forces are only those within the cell. By the forces that set off that motion, the phonons' mean energy is 72 meV, and so the Huang–Rhys factor is 12. That makes the band 0.59 eV wide at half its height in the cold, and 0.63 eV at 300 K. The two states' parabolas cross 2.5 eV up, which is the classical barrier to capture without light. Any error in HSE06's gap passes into these energies.", "The 4f electrons of Er are held in the core, so any band edge, level or trapping that they would bring is left out. At a charge of −1 the extra electrons spread widely from each of the search's usual starting structures that settled in PBEsol, whose conduction band lies too low. So four distorted starting structures were relaxed again at a k-point where that band lies 0.12 eV higher. None gave a settled structure with those electrons localised in the gap. A DX centre isn't ruled out.", "An electron traps itself beside it by 0.61 eV, and in the perfect crystal by 0.53 eV, so the defect hardly binds it, and the energy and levels at a charge of 0 aren't counted.", "These numbers aren't settled, and are only for information. With the Fermi level at the valence-band top, the formation energy came out at −0.16 eV at a charge of 0. A localised carrier's energy is from an orbital of the distorted cell without it, and moves with its band edge from r²SCAN to HSE06. Counted from the valence-band top, the runs put the level (+1/0) at 3.81 eV.", "O₂ is taken as no richer than at 1000 K and 1 bar, and all else is at 0 K. With the Fermi level less than 3.97 eV above the valence-band top its energy is below zero, so it would form until it had pushed the Fermi level back."]}, "run_times": {"this_property": ["Our DFT code, r²SCAN single point (13 atoms, 60 k-points): 7 s on 4 vCPUs (Intel Xeon 6975P-C).", "Our DFT code, HSE06 single point with band energies (13 atoms, 32 k-points, bands at 7 k-points): 51 s on 16 vCPUs (AMD EPYC).", "Our DFT code, r²SCAN single point with band energies (13 atoms, 135 k-points, bands at 4 k-points): 11 s on 4 vCPUs (AMD EPYC).", "Our DFT code, r²SCAN DFPT Γ-point phonons, permittivity and Born charges with their ground state (13 atoms, 60 k-points, further k-points of its own for the field's response): 38 s on 4 vCPUs (AMD EPYC 9R45).", "pydefect, finite-size charge corrections, 16 runs: 2 to 3 s each on 4 vCPUs (AMD EPYC), summing to 36 s.", "Its runs, timed or not, include those on the perfect crystal, and any on an element, but not those behind its hull of competing phases."]}}